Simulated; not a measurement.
{"formula": "LaOS", "space_group": "Cmce", "property": "infrared spectrum", "method": {"name": "r²SCAN, from the harmonic vibrations at Γ and the Born charges", "program": "dft", "known_error": "In our tests of r²SCAN on 200 measured infrared and Raman lines of 41 crystals, half of the frequencies were within 1.6% and nine in ten within 7%, soft ones worst, but no intensity was compared with a measurement."}, "notes": ["By symmetry, the optical modes are 4Ag + 5B1g + 4B2g + 5B3g, seen in Raman spectra alone; 5B1u + 4B2u + 3B3u, seen in infrared spectra alone; and 3Au, seen in neither.", "Only a few kinds of bond are examined in naming a mode's motion, so it may also stretch others.", "The lines are at their harmonic, transverse frequencies. Stability away from Γ wasn't calculated. Intensities are areas, averaged over directions and for a mole of the formula as it's written. A relative one has the largest as 100, and is null where symmetry forbids the line. Brackets give the direction of the field that is absorbed. Only the main shares of the kinetic energy are given.", "The remaining notes are on the crystal's structure and ground state.", "The gap in r²SCAN is typically 20 to 30% too narrow, by our tests."], "structure": {"cell": {"a": 13.27, "b": 5.95, "c": 5.945}, "sites": [["La", "8d", 0.1612, 0, 0], ["O", "8e", 0.25, 0.2442, 0.25], ["S", "8f", 0, 0.1247, 0.625]], "relaxed_in": "r²SCAN", "starting_structure": "a calculated one from the Materials Project"}, "values": {"infrared_active_lines": 12, "strongest_line_cm-1": 284, "its_intensity_km_per_mol": 632, "total_intensity_km_per_mol": 2038, "highest_polar_longitudinal_frequency_cm-1": 508, "lines": [{"frequency_cm-1": 106, "symmetry": "B3g", "relative_intensity": null, "raman_active": true, "kinetic_energy": "S 79%, La 20%", "motion": "turns S₂ groups"}, {"frequency_cm-1": 111, "symmetry": "B1g", "relative_intensity": null, "raman_active": true, "kinetic_energy": "La 97%"}, {"frequency_cm-1": 112, "symmetry": "B1u (∥ c)", "relative_intensity": 7, "raman_active": false, "kinetic_energy": "S 84%", "motion": "shifts S₂ groups"}, {"frequency_cm-1": 114, "symmetry": "B2u (∥ b)", "relative_intensity": 6, "raman_active": false, "kinetic_energy": "S 84%", "motion": "shifts S₂ groups"}, {"frequency_cm-1": 118, "symmetry": "B1u (∥ c)", "relative_intensity": 0, "raman_active": false, "kinetic_energy": "La 99%"}, {"frequency_cm-1": 124, "symmetry": "B2g", "relative_intensity": null, "raman_active": true, "kinetic_energy": "La 100%"}, {"frequency_cm-1": 125, "symmetry": "B1g", "relative_intensity": null, "raman_active": true, "kinetic_energy": "La 100%"}, {"frequency_cm-1": 127, "symmetry": "Au", "relative_intensity": null, "raman_active": false, "kinetic_energy": "La 99%"}, {"frequency_cm-1": 142, "symmetry": "B3g", "relative_intensity": null, "raman_active": true, "kinetic_energy": "La 80%, S 20%"}, {"frequency_cm-1": 167, "symmetry": "B3u (∥ a)", "relative_intensity": 31, "raman_active": false, "kinetic_energy": "S 78%, La 21%", "motion": "shifts S₂ groups"}, {"frequency_cm-1": 170, "symmetry": "Au", "relative_intensity": null, "raman_active": false, "kinetic_energy": "S 99%", "motion": "shifts S₂ groups"}, {"frequency_cm-1": 189, "symmetry": "B1u (∥ c)", "relative_intensity": 9, "raman_active": false, "kinetic_energy": "S 97%", "motion": "shifts S₂ groups"}, {"frequency_cm-1": 190, "symmetry": "B2u (∥ b)", "relative_intensity": 6, "raman_active": false, "kinetic_energy": "S 96%", "motion": "shifts S₂ groups"}, {"frequency_cm-1": 192, "symmetry": "B2g", "relative_intensity": null, "raman_active": true, "kinetic_energy": "S 52%, La 48%"}, {"frequency_cm-1": 195, "symmetry": "B1g", "relative_intensity": null, "raman_active": true, "kinetic_energy": "S 90%", "motion": "turns S₂ groups"}, {"frequency_cm-1": 202, "symmetry": "Ag", "relative_intensity": null, "raman_active": true, "kinetic_energy": "La 98%"}, {"frequency_cm-1": 204, "symmetry": "B2u (∥ b)", "relative_intensity": 3, "raman_active": false, "kinetic_energy": "La 95%"}, {"frequency_cm-1": 212, "symmetry": "B2g", "relative_intensity": null, "raman_active": true, "kinetic_energy": "La 52%, S 48%"}, {"frequency_cm-1": 243, "symmetry": "Ag", "relative_intensity": null, "raman_active": true, "kinetic_energy": "S 95%", "motion": "turns S₂ groups"}, {"frequency_cm-1": 257, "symmetry": "B1u (∥ c)", "relative_intensity": 40, "raman_active": false, "kinetic_energy": "O 94%", "motion": "stretches La–O"}, {"frequency_cm-1": 258, "symmetry": "B3u (∥ a)", "relative_intensity": 0, "raman_active": false, "kinetic_energy": "O 100%", "motion": "stretches La–O"}, {"frequency_cm-1": 264, "symmetry": "Ag", "relative_intensity": null, "raman_active": true, "kinetic_energy": "O 93%", "motion": "stretches La–O"}, {"frequency_cm-1": 278, "symmetry": "B1g", "relative_intensity": null, "raman_active": true, "kinetic_energy": "O 92%", "motion": "stretches La–O"}, {"frequency_cm-1": 284, "symmetry": "B2u (∥ b)", "relative_intensity": 100, "raman_active": false, "kinetic_energy": "O 87%", "motion": "stretches La–O"}, {"frequency_cm-1": 292, "symmetry": "B3g", "relative_intensity": null, "raman_active": true, "kinetic_energy": "O 100%", "motion": "stretches La–O"}, {"frequency_cm-1": 301, "symmetry": "B1u (∥ c)", "relative_intensity": 60, "raman_active": false, "kinetic_energy": "O 94%", "motion": "stretches La–O"}, {"frequency_cm-1": 398, "symmetry": "B2g", "relative_intensity": null, "raman_active": true, "kinetic_energy": "O 100%", "motion": "stretches La–O"}, {"frequency_cm-1": 399, "symmetry": "B1g", "relative_intensity": null, "raman_active": true, "kinetic_energy": "O 100%", "motion": "stretches La–O"}, {"frequency_cm-1": 418, "symmetry": "B3u (∥ a)", "relative_intensity": 59, "raman_active": false, "kinetic_energy": "O 90%", "motion": "stretches La–O"}, {"frequency_cm-1": 482, "symmetry": "Ag", "relative_intensity": null, "raman_active": true, "kinetic_energy": "S 100%", "motion": "stretches S–S"}, {"frequency_cm-1": 498, "symmetry": "B3g", "relative_intensity": null, "raman_active": true, "kinetic_energy": "S 96%", "motion": "stretches S–S"}, {"frequency_cm-1": 501, "symmetry": "Au", "relative_intensity": null, "raman_active": false, "kinetic_energy": "O 99%", "motion": "stretches La–O"}, {"frequency_cm-1": 503, "symmetry": "B3g", "relative_intensity": null, "raman_active": true, "kinetic_energy": "O 94%", "motion": "stretches La–O"}]}, "ground_state": {"method": "r²SCAN", "program": "dft", "energy_above_hull_meV_per_atom": 0, "magnetic_order": "none"}, "notes_on_the_results": {"notes": ["The Born charges, as means over directions and each element's atoms, are 4.18 for La, −2.84 for O and −1.34 for S. A line's dipole needn't follow from the mean Born charges, since their principal values run from −1.87 to −0.71 for S.", "The remaining notes are on the crystal's structure and ground state.", "The crystal's relaxation began in space group Pbcm with 24 atoms in the primitive cell, and ended within 0.03 Å of the higher symmetry of space group Cmce."]}, "run_times": {"this_property": ["r²SCAN DFPT Γ-point phonons, permittivity and Born charges with their ground state (12 atoms, 64 k-points, further k-points of its own for the field's response): 33 s on 16 vCPUs (AMD EPYC)."]}}